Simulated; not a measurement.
{"material": "V on InP(001)", "family": "semiconductors under one contact", "design": {"semiconductor": "InP", "face": "(001)", "contact": "V"}, "name": "V on InP(001)", "semiconductor": "InP", "semiconductor_face": "(001)", "contact": "V", "contact_structure": "bcc", "contact_space_group": "Im-3m", "spin": "none, so any magnetic order is left out", "terminating_element": null, "segregated_element": null, "method": "Periodic cells of alternating semiconductor and contact, each with two interfaces and its own orientation of the contact, which takes the strain. The learned potential PET-MAD chose each cell's endings and arrangement. Our DFT code then relaxed all but the semiconductor's middle in r²SCAN (PAW, 480 eV). A barrier joins r²SCAN's Fermi level to the bulk's HSE06 band edges through the electrostatic potential in that middle, with spin–orbit coupling in the valence edge. It and the interface energy are means of the cell's two interfaces. The interface energy is against the bulk semiconductor and the strained contact, whose strain energy is the learned potential's, at the chemical potentials given, which are in the middle of any range that is left free, and against the pure element for any added atoms. That with no reservoir has each cell at the potentials that favour it least, of those that the two crystals allow. A relaxation has settled once its forces are under 0.12 eV/Å and the next step promises under 0.03 eV, or once they are under 0.35 eV/Å and two steps have gained under 0.03 eV.", "check_against_measurements": {"summary": "The calculated electron barriers were compared with 84 published values, for cleanly laid metals and a few silicides on 16 semiconductors, and their difference between two semiconductors under one contact was 0.42 eV off (root mean square), or 0.38 eV without two partly finished cases. Diamond, SiC, GaN and ZnO were then set aside, as their barriers had been 0.6 to 1.2 eV off in separate checks of changing the contact, and on the other eleven it was 0.30 eV off, against 0.58 eV for predicting none, with barriers that were 0.16 eV too low on average, and nearly 0.4 eV on ZnS, ZnTe and CdTe. The difference between two contacts on one III–V crystal was worse than predicting none, and so was that between two nitrides or other such compounds on Si or Ge. On Ge, counting a later comparison, six of the seven contacts that were calculated under 0.35 eV measure 0.49 to 0.60. The ordered alloys, InAs, GaSb, AlSb, AlP, BP, BAs, BeTe, CdSe, the polar faces of CdS, compound contacts on any of these but Si and Ge, hole barriers, interface energies and the effect of changing the face are unchecked.", "properties": {"electron barrier": {"bar": "missed, with an error in a change of 0.42 eV, against a bar of 0.40 and 1.50 for predicting no change, once two partly finished cases are counted", "least_change_taken_as_resolved": "0.45 eV"}}, "failed": {"a barrier's change between two contacts on one III–V crystal": "an error in a change of 0.22 eV, against a bar of 0.40 and 0.17 for predicting no change", "a barrier's change between two nitrides or other such compounds on Si or Ge": "an error in a change of 0.36 eV, against a bar of 0.40 and 0.26 for predicting no change"}}, "notes": ["every interface is clean and at 0 K; the search lets the outer 3 to 4 Å of each crystal mix, which for a reactive metal can take up most or all of the contact, as that may be only 11 Å thick", "the search is short and can miss the lowest arrangement, and the barriers have no image lowering or band bending", "the k-mesh is shifted to leave out the zone's centre, so states at a band's very edge aren't sampled; a negative barrier means that the Fermi level lies in the band, and its size is rough", "VASP supplied the band edges' small steps from the k-mesh to the true extrema, and the spin–orbit shift"], "caution": "Some of these results are doubtful; see the notes after them.", "electron_barrier_eV": 0.47, "hole_barrier_eV": 0.87, "hse06_band_gap_eV": 1.34, "interface_energy_J_per_m2": -0.54, "interface_energy_with_no_reservoir_J_per_m2": -0.23, "values_are": "means over the cells", "cells_without_a_result": 0, "barrier_standard_error_eV": 0.07, "barrier_standard_error_is": "from the 0.14 eV by which such a contact's cells usually scatter", "chemical_potentials_against_the_elements_eV": {"In": -0.38, "P": -0.38, "V": 0.0}, "cells": [{"contact_face": "(110)", "contact_strains_percent": [5.0, -1.0], "area_angstrom2": 52.3, "formula": "In24P31V51", "electron_barrier_eV": 0.47, "hole_barrier_eV": 0.86, "interface_energy_J_per_m2": -0.63, "rough_electron_barriers_at_the_semiconductors_upper_and_lower_faces_from_the_field_in_its_middle_eV": [0.61, 0.34], "k_mesh": [6, 4, 1], "largest_force_eV_per_angstrom": 0.078, "relaxation_settled": true, "thickest_mixed_layer_angstrom": 1.9, "contact_atoms": 51, "contact_atoms_over_3.6_angstrom_from_the_semiconductors": 24, "structure_from_the_learned_potential": {"lattice_angstrom": [[4.174, 4.174, 0.0], [-8.349, 4.174, 0.0], [-0.723, 2.162, 38.728]], "species": ["V", "V", "V", "V", "V", "V", "V", "V", "P", "P", "P", "V", "V", "V", "V", "V", "P", "V", "P", "In", "In", "In", "P", "P", "P", "In", "In", "In", "P", "P", "P", "In", "In", "In", "P", "P", "P", "In", "In", "In", "P", "P", "P", "In", "In", "In", "P", "P", "P", "In", "In", "In", "P", "P", "P", "In", "In", "In", "P", "P", "P", "In", "In", "In", "P", "P", "V", "V", "V", "V", "P", "P", "V", "P", "V", "V", "V", "V", "V", "V", "V", "V", "V", "V", "V", "V", "V", "V", "V", "V", "V", "V", "V", "V", "V", "V", "V", "V", "V", "V", "V", "V", "V", "V", "V", "V"], "cartesian_positions_angstrom": [[-5.7, 6.039, -15.559], [-3.052, 5.583, -15.331], [-7.852, 3.869, -15.396], [2.234, 4.582, -15.261], [-2.419, 3.042, -15.12], [-0.375, 5.13, -15.102], [0.187, 2.452, -15.049], [-5.128, 3.555, -15.047], [-6.775, 4.948, -13.662], [1.114, 3.952, -13.296], [-3.613, 4.514, -13.258], [-2.313, 6.578, -13.212], [-5.093, 6.627, -13.291], [-0.976, 1.171, -13.149], [-3.493, 2.133, -13.086], [-1.271, 4.074, -12.972], [-7.927, 3.859, -11.894], [-5.514, 4.06, -11.757], [-0.81, 5.861, -11.418], [-2.153, 2.204, -10.571], [-5.784, 6.534, -10.469], [-2.869, 6.199, -9.814], [-6.15, 4.315, -8.962], [2.068, 4.33, -8.958], [-2.158, 4.004, -8.726], [-4.234, 4.115, -7.274], [4.18, 4.253, -7.482], [0.019, 4.156, -7.423], [-4.17, 6.317, -5.945], [0.016, 2.091, -5.912], [-4.19, 2.018, -5.871], [-2.087, 2.087, -4.428], [-2.087, 6.262, -4.428], [-6.262, 6.262, -4.428], [-2.087, 4.174, -2.952], [-6.262, 4.174, -2.952], [2.087, 4.174, -2.952], [4.174, 4.174, -1.476], [0.0, 4.174, -1.476], [-4.174, 4.174, -1.476], [0.0, 2.087, 0.0], [-4.174, 2.087, 0.0], [-4.174, 6.262, 0.0], [-2.087, 6.262, 1.476], [2.087, 2.087, 1.476], [-2.087, 2.087, 1.476], [-6.262, 4.174, 2.952], [2.087, 4.174, 2.952], [-2.087, 4.174, 2.952], [0.0, 4.174, 4.428], [-4.174, 4.174, 4.428], [0.0, 0.0, 4.428], [-4.164, 2.088, 5.902], [-4.168, 6.256, 5.905], [-0.018, 2.091, 5.904], [2.07, 2.042, 7.366], [-2.094, 2.105, 7.41], [-2.066, 6.285, 7.381], [2.154, 4.136, 8.806], [-2.209, 4.223, 8.876], [-6.274, 4.165, 8.913], [-0.021, 4.238, 10.14], [-4.19, 7.902, 10.414], [-4.257, 4.628, 10.492], [-3.338, 2.019, 11.571], [0.086, 2.14, 11.752], [-4.533, 6.506, 12.846], [-6.818, 4.738, 12.871], [-1.556, 1.053, 12.968], [-4.198, 3.707, 13.134], [1.604, 3.012, 13.183], [-2.197, 6.623, 13.233], [-0.152, 5.16, 13.403], [-1.772, 3.48, 13.676], [-0.09, 2.054, 14.958], [-3.7, 7.818, 14.944], [-5.756, 5.681, 14.963], [-3.124, 5.14, 15.02], [1.997, 4.118, 15.213], [-5.279, 3.067, 15.233], [-2.849, 2.364, 15.362], [-0.671, 4.505, 15.588], [0.986, 3.008, 17.216], [-4.744, 6.723, 17.118], [-1.083, 0.968, 17.21], [-1.711, 3.532, 17.39], [-2.204, 6.204, 17.244], [-6.847, 4.642, 17.12], [0.436, 5.668, 17.438], [-4.255, 4.144, 17.257], [2.024, 4.068, 19.293], [-3.714, 7.743, 19.273], [-0.054, 1.992, 19.286], [-0.633, 4.632, 19.385], [-5.321, 3.086, 19.373], [-5.804, 5.657, 19.289], [-2.713, 2.556, 19.368], [-3.237, 5.175, 19.358], [-1.125, 0.964, 21.264], [-6.839, 4.625, 21.398], [0.927, 3.009, 21.313], [0.407, 5.684, 21.448], [-4.258, 4.138, 21.504], [-4.774, 6.684, 21.404], [-1.641, 3.623, 21.43], [-2.151, 6.212, 21.49]]}, "structure_relaxed_in_r2scan": {"lattice_angstrom": [[4.174, 4.174, 0.0], [-8.349, 4.174, 0.0], [-0.826, 2.123, 38.6]], "species": ["V", "V", "V", "V", "V", "V", "V", "V", "P", "P", "P", "V", "V", "V", "V", "V", "P", "V", "P", "In", "In", "In", "P", "P", "P", "In", "In", "In", "P", "P", "P", "In", "In", "In", "P", "P", "P", "In", "In", "In", "P", "P", "P", "In", "In", "In", "P", "P", "P", "In", "In", "In", "P", "P", "P", "In", "In", "In", "P", "P", "P", "In", "In", "In", "P", "P", "V", "V", "V", "V", "P", "P", "V", "P", "V", "V", "V", "V", "V", "V", "V", "V", "V", "V", "V", "V", "V", "V", "V", "V", "V", "V", "V", "V", "V", "V", "V", "V", "V", "V", "V", "V", "V", "V", "V", "V"], "cartesian_positions_angstrom": [[-5.675, 6.01, -15.616], [-3.003, 5.548, -15.381], [-7.834, 3.83, -15.436], [2.268, 4.613, -15.283], [-2.376, 3.04, -15.141], [-0.321, 5.133, -15.114], [0.239, 2.441, -15.036], [-5.1, 3.523, -15.093], [-6.754, 4.904, -13.724], [1.154, 3.936, -13.319], [-3.593, 4.49, -13.309], [-2.297, 6.556, -13.259], [-5.081, 6.608, -13.378], [-0.94, 1.128, -13.103], [-3.48, 2.108, -13.135], [-1.267, 4.049, -13.044], [-7.92, 3.713, -11.838], [-5.508, 4.038, -11.867], [-0.771, 5.84, -11.442], [-2.125, 2.181, -10.606], [-5.854, 6.474, -10.5], [-2.802, 6.302, -9.796], [-6.172, 4.366, -8.848], [2.048, 4.306, -8.975], [-2.211, 4.044, -8.772], [-4.229, 4.128, -7.232], [4.135, 4.279, -7.451], [-0.014, 4.174, -7.451], [-4.171, 6.332, -5.93], [-0.001, 2.126, -5.911], [-4.188, 2.014, -5.871], [-2.087, 2.087, -4.428], [-2.087, 6.262, -4.428], [-6.262, 6.262, -4.428], [-2.087, 4.174, -2.952], [-6.262, 4.174, -2.952], [2.087, 4.174, -2.952], [4.174, 4.174, -1.476], [0.0, 4.174, -1.476], [-4.174, 4.174, -1.476], [0.0, 2.087, 0.0], [-4.174, 2.087, 0.0], [-4.174, 6.262, 0.0], [-2.087, 6.262, 1.476], [2.087, 2.087, 1.476], [-2.087, 2.087, 1.476], [-6.262, 4.174, 2.952], [2.087, 4.174, 2.952], [-2.087, 4.174, 2.952], [0.0, 4.174, 4.428], [-4.174, 4.174, 4.428], [0.0, 0.0, 4.428], [-4.168, 2.09, 5.912], [-4.179, 6.257, 5.912], [-0.021, 2.094, 5.909], [2.06, 2.045, 7.386], [-2.093, 2.119, 7.421], [-2.076, 6.296, 7.392], [2.148, 4.147, 8.825], [-2.221, 4.236, 8.902], [-6.298, 4.168, 8.945], [-0.026, 4.284, 10.143], [-4.212, 7.905, 10.458], [-4.284, 4.643, 10.523], [-3.306, 2.025, 11.623], [0.051, 2.216, 11.802], [-4.526, 6.479, 12.895], [-6.873, 4.701, 12.917], [-1.502, 0.984, 13.008], [-4.254, 3.697, 13.166], [1.612, 2.975, 13.18], [-2.199, 6.607, 13.234], [-0.118, 5.11, 13.422], [-1.794, 3.46, 13.664], [-0.112, 2.015, 14.965], [-3.676, 7.804, 14.96], [-5.755, 5.682, 14.984], [-3.159, 5.111, 15.03], [2.018, 4.089, 15.214], [-5.3, 3.062, 15.245], [-2.868, 2.323, 15.344], [-0.704, 4.47, 15.618], [1.014, 3.03, 17.204], [-4.698, 6.722, 17.115], [-1.057, 0.961, 17.158], [-1.71, 3.525, 17.391], [-2.173, 6.221, 17.248], [-6.81, 4.662, 17.102], [0.457, 5.674, 17.43], [-4.252, 4.166, 17.253], [2.069, 4.083, 19.203], [-3.662, 7.724, 19.181], [0.003, 2.019, 19.19], [-0.586, 4.67, 19.351], [-5.284, 3.116, 19.336], [-5.755, 5.68, 19.248], [-2.659, 2.597, 19.313], [-3.216, 5.22, 19.275], [-1.14, 0.937, 21.106], [-6.844, 4.577, 21.271], [0.916, 2.976, 21.181], [0.423, 5.67, 21.334], [-4.271, 4.118, 21.387], [-4.794, 6.639, 21.276], [-1.633, 3.638, 21.33], [-2.133, 6.186, 21.36]]}}, {"contact_face": "(100)", "contact_strains_percent": [-1.0, -1.0], "area_angstrom2": 87.1, "formula": "In40P47V89", "electron_barrier_eV": 0.34, "hole_barrier_eV": 1.0, "interface_energy_J_per_m2": -0.53, "k_mesh": [4, 4, 1], "largest_force_eV_per_angstrom": 0.077, "relaxation_settled": true, "thickest_mixed_layer_angstrom": 1.9, "contact_atoms": 89, "contact_atoms_over_3.6_angstrom_from_the_semiconductors": 49, "structure_from_the_learned_potential": {"lattice_angstrom": [[4.174, 8.349, 0.0], [-8.349, 4.174, 0.0], [0.521, -1.24, 38.205]], "species": ["V", "V", "V", "V", "V", "V", "V", "V", "V", "V", "V", "V", "V", "V", "V", "V", "V", "V", "V", "V", "P", "V", "V", "V", "V", "V", "V", "V", "V", "V", "P", "P", "P", "P", "P", "V", "In", "In", "In", "In", "In", "P", "P", "P", "P", "P", "In", "In", "In", "In", "In", "P", "P", "P", "P", "P", "In", "In", "In", "In", "In", "P", "P", "P", "P", "P", "In", "In", "In", "In", "In", "P", "P", "P", "P", "P", "In", "In", "In", "In", "In", "P", "P", "P", "P", "P", "In", "In", "In", "In", "In", "P", "P", "P", "P", "P", "In", "In", "In", "In", "In", "P", "P", "P", "P", "P", "In", "In", "In", "In", "In", "V", "P", "P", "P", "P", "V", "V", "V", "V", "V", "V", "V", "V", "P", "P", "V", "V", "V", "V", "V", "V", "V", "V", "V", "V", "V", "V", "V", "V", "V", "V", "V", "V", "V", "V", "V", "V", "V", "V", "V", "V", "V", "V", "V", "V", "V", "V", "V", "V", "V", "V", "V", "V", "V", "V", "V", "V", "V", "V", "V", "V", "V", "V", "V", "V"], "cartesian_positions_angstrom": [[-4.166, 8.341, -16.067], [-4.569, 5.432, -16.02], [-3.764, 11.25, -16.019], [1.643, 7.538, -15.994], [-1.629, 4.969, -15.996], [1.254, 4.585, -16.011], [-1.239, 7.92, -16.01], [-7.526, 5.799, -15.995], [-4.98, 2.534, -15.995], [-2.079, 2.08, -15.963], [-2.897, 6.67, -14.573], [2.91, 5.844, -14.574], [-2.5, 9.58, -14.579], [-5.832, 7.108, -14.578], [3.359, 8.713, -14.492], [-3.343, 3.803, -14.493], [-6.253, 4.17, -14.496], [0.381, 9.189, -14.478], [-0.366, 3.326, -14.479], [0.006, 6.257, -14.478], [-4.167, 8.347, -13.411], [-0.963, 10.845, -13.028], [-7.372, 5.845, -13.028], [1.678, 7.54, -12.958], [-1.664, 4.978, -12.959], [1.478, 4.616, -12.925], [-1.467, 7.902, -12.921], [-2.08, 2.084, -12.84], [-3.8, 10.895, -12.841], [-4.53, 5.798, -12.834], [-0.58, 0.324, -12.032], [-3.581, 3.842, -12.03], [0.262, 9.168, -12.004], [-0.248, 3.349, -12.003], [0.006, 6.259, -12.008], [-6.249, 4.17, -11.568], [-2.686, 6.226, -10.472], [2.69, 6.288, -10.475], [-2.52, 10.07, -10.466], [-5.838, 6.621, -10.46], [-2.085, 2.085, -10.048], [-6.262, 4.163, -9.09], [2.115, 4.314, -8.849], [-2.113, 8.205, -8.85], [2.133, 8.238, -8.795], [-2.131, 4.28, -8.791], [0.003, 8.313, -7.389], [-4.266, 4.162, -7.422], [-4.173, 8.348, -7.317], [0.088, 0.008, -7.423], [-0.004, 4.209, -7.387], [-4.19, 2.076, -5.935], [-4.195, 6.23, -5.903], [-4.152, 10.464, -5.903], [0.018, 2.095, -5.935], [0.001, 6.261, -5.886], [2.087, 6.262, -4.428], [-2.087, 2.087, -4.428], [-2.087, 6.262, -4.428], [-2.087, 10.436, -4.428], [-6.262, 6.262, -4.428], [2.087, 8.349, -2.952], [-2.087, 4.174, -2.952], [-2.087, 8.349, -2.952], [-6.262, 4.174, -2.952], [2.087, 4.174, -2.952], [-4.174, 8.349, -1.476], [0.0, 0.0, -1.476], [0.0, 4.174, -1.476], [0.0, 8.349, -1.476], [-4.174, 4.174, -1.476], [-4.174, 10.436, 0.0], [0.0, 2.087, 0.0], [0.0, 6.262, 0.0], [-4.174, 2.087, 0.0], [-4.174, 6.262, 0.0], [-2.087, 6.262, 1.476], [-2.087, 10.436, 1.476], [-6.262, 6.262, 1.476], [2.087, 6.262, 1.476], [-2.087, 2.087, 1.476], [-2.087, 8.349, 2.952], [-6.262, 4.174, 2.952], [2.087, 4.174, 2.952], [2.087, 8.349, 2.952], [-2.087, 4.174, 2.952], [0.0, 4.174, 4.428], [0.0, 8.349, 4.428], [-4.174, 4.174, 4.428], [-4.174, 8.349, 4.428], [0.0, 0.0, 4.428], [-0.01, 6.282, 5.918], [-4.221, 2.063, 5.922], [-4.15, 6.286, 5.927], [-4.156, 10.412, 5.911], [0.005, 2.087, 5.887], [-6.26, 6.28, 7.359], [2.097, 6.266, 7.352], [-2.099, 2.057, 7.324], [-2.074, 6.367, 7.444], [-2.111, 10.346, 7.459], [-2.024, 4.175, 8.705], [-6.354, 4.168, 8.773], [1.973, 4.204, 8.869], [2.256, 8.332, 8.855], [-2.062, 8.355, 9.13], [-4.162, 4.176, 10.065], [-0.086, 4.09, 10.45], [0.465, 8.05, 10.584], [-4.548, 8.562, 10.587], [-8.263, 4.232, 10.532], [-2.026, 8.425, 11.594], [-5.341, 5.9, 11.9], [-1.702, 11.089, 12.063], [-2.17, 5.63, 12.095], [-2.585, 2.316, 12.114], [-3.983, 4.146, 12.843], [-3.547, 10.073, 12.994], [-0.413, 6.782, 13.02], [-0.911, 3.71, 13.006], [-3.682, 7.172, 13.008], [-7.041, 4.686, 13.015], [2.723, 8.845, 13.053], [-0.274, 9.56, 13.068], [2.213, 6.407, 13.479], [1.598, 3.21, 13.562], [-5.279, 5.794, 14.502], [-4.993, 8.745, 14.523], [-2.005, 8.372, 14.521], [-5.757, 2.925, 14.535], [-2.312, 5.421, 14.532], [0.561, 5.042, 14.575], [-2.775, 2.482, 14.562], [0.945, 7.999, 14.69], [0.03, 1.973, 14.691], [-4.434, 11.681, 14.723], [-3.64, 7.065, 16.004], [-4.03, 4.161, 16.02], [-0.732, 6.69, 16.065], [-3.242, 9.989, 16.072], [-1.146, 3.746, 16.076], [-0.358, 9.643, 16.074], [-6.566, 7.475, 16.098], [-6.928, 4.575, 16.103], [2.188, 6.234, 16.131], [2.588, 9.167, 16.159], [-4.48, 11.668, 17.657], [-4.906, 8.746, 17.602], [-5.301, 5.82, 17.591], [-5.734, 2.911, 17.61], [0.937, 7.935, 17.648], [0.525, 5.0, 17.611], [0.11, 2.067, 17.644], [-1.989, 8.338, 17.594], [-2.384, 5.419, 17.583], [-2.815, 2.515, 17.623], [-1.562, 0.836, 19.185], [2.188, 6.25, 19.16], [-6.566, 7.502, 19.133], [-6.979, 4.575, 19.157], [-0.313, 9.608, 19.142], [-0.725, 6.676, 19.129], [-1.136, 3.754, 19.142], [-3.234, 10.004, 19.131], [-3.646, 7.089, 19.096], [-4.057, 4.171, 19.115], [-2.804, 2.516, 20.671], [0.939, 7.942, 20.674], [0.526, 5.008, 20.664], [0.115, 2.078, 20.674], [-5.732, 2.92, 20.663], [-1.981, 8.352, 20.64], [-2.386, 5.426, 20.641], [-4.489, 11.679, 20.675], [-4.906, 8.763, 20.651], [-5.309, 5.835, 20.643]]}, "structure_relaxed_in_r2scan": {"lattice_angstrom": [[4.174, 8.349, 0.0], [-8.349, 4.174, 0.0], [0.529, -1.255, 38.109]], "species": ["V", "V", "V", "V", "V", "V", "V", "V", "V", "V", "V", "V", "V", "V", "V", "V", "V", "V", "V", "V", "P", "V", "V", "V", "V", "V", "V", "V", "V", "V", "P", "P", "P", "P", "P", "V", "In", "In", "In", "In", "In", "P", "P", "P", "P", "P", "In", "In", "In", "In", "In", "P", "P", "P", "P", "P", "In", "In", "In", "In", "In", "P", "P", "P", "P", "P", "In", "In", "In", "In", "In", "P", "P", "P", "P", "P", "In", "In", "In", "In", "In", "P", "P", "P", "P", "P", "In", "In", "In", "In", "In", "P", "P", "P", "P", "P", "In", "In", "In", "In", "In", "P", "P", "P", "P", "P", "In", "In", "In", "In", "In", "V", "P", "P", "P", "P", "V", "V", "V", "V", "V", "V", "V", "V", "P", "P", "V", "V", "V", "V", "V", "V", "V", "V", "V", "V", "V", "V", "V", "V", "V", "V", "V", "V", "V", "V", "V", "V", "V", "V", "V", "V", "V", "V", "V", "V", "V", "V", "V", "V", "V", "V", "V", "V", "V", "V", "V", "V", "V", "V", "V", "V", "V", "V", "V", "V"], "cartesian_positions_angstrom": [[-4.172, 8.337, -16.062], [-4.565, 5.436, -16.02], [-3.773, 11.243, -16.014], [1.636, 7.542, -15.984], [-1.627, 4.965, -15.989], [1.236, 4.576, -15.999], [-1.228, 7.93, -16.007], [-7.526, 5.791, -15.982], [-4.982, 2.538, -15.984], [-2.083, 2.079, -15.928], [-2.895, 6.67, -14.591], [2.904, 5.834, -14.584], [-2.506, 9.574, -14.588], [-5.834, 7.105, -14.587], [3.369, 8.69, -14.482], [-3.351, 3.817, -14.484], [-6.257, 4.164, -14.489], [0.392, 9.196, -14.48], [-0.382, 3.312, -14.48], [0.002, 6.254, -14.484], [-4.168, 8.34, -13.369], [-0.989, 10.814, -13.051], [-7.347, 5.864, -13.051], [1.711, 7.52, -12.965], [-1.7, 4.987, -12.96], [1.529, 4.615, -12.968], [-1.52, 7.892, -12.971], [-2.08, 2.08, -12.829], [-3.836, 10.85, -12.814], [-4.496, 5.84, -12.811], [-0.556, 0.325, -12.008], [-3.612, 3.835, -12.009], [0.252, 9.141, -11.976], [-0.239, 3.366, -11.976], [0.006, 6.255, -11.994], [-6.249, 4.169, -11.591], [-2.674, 6.259, -10.468], [2.682, 6.256, -10.468], [-2.44, 10.07, -10.475], [-5.903, 6.617, -10.473], [-2.084, 2.082, -10.068], [-6.258, 4.17, -9.075], [2.112, 4.299, -8.837], [-2.108, 8.216, -8.837], [2.128, 8.227, -8.816], [-2.124, 4.287, -8.817], [0.021, 8.304, -7.382], [-4.248, 4.153, -7.427], [-4.173, 8.346, -7.32], [0.078, 0.017, -7.428], [-0.018, 4.215, -7.382], [-4.186, 2.071, -5.929], [-4.192, 6.228, -5.901], [-4.156, 10.466, -5.901], [0.012, 2.099, -5.929], [0.0, 6.259, -5.875], [2.087, 6.262, -4.428], [-2.087, 2.087, -4.428], [-2.087, 6.262, -4.428], [-2.087, 10.436, -4.428], [-6.262, 6.262, -4.428], [2.087, 8.349, -2.952], [-2.087, 4.174, -2.952], [-2.087, 8.349, -2.952], [-6.262, 4.174, -2.952], [2.087, 4.174, -2.952], [-4.174, 8.349, -1.476], [0.0, 0.0, -1.476], [0.0, 4.174, -1.476], [0.0, 8.349, -1.476], [-4.174, 4.174, -1.476], [-4.174, 10.436, 0.0], [0.0, 2.087, 0.0], [0.0, 6.262, 0.0], [-4.174, 2.087, 0.0], [-4.174, 6.262, 0.0], [-2.087, 6.262, 1.476], [-2.087, 10.436, 1.476], [-6.262, 6.262, 1.476], [2.087, 6.262, 1.476], [-2.087, 2.087, 1.476], [-2.087, 8.349, 2.952], [-6.262, 4.174, 2.952], [2.087, 4.174, 2.952], [2.087, 8.349, 2.952], [-2.087, 4.174, 2.952], [0.0, 4.174, 4.428], [0.0, 8.349, 4.428], [-4.174, 4.174, 4.428], [-4.174, 8.349, 4.428], [0.0, 0.0, 4.428], [-0.013, 6.28, 5.917], [-4.214, 2.066, 5.918], [-4.161, 6.284, 5.926], [-4.162, 10.416, 5.909], [0.009, 2.089, 5.884], [-6.267, 6.283, 7.378], [2.091, 6.263, 7.367], [-2.092, 2.063, 7.328], [-2.082, 6.363, 7.447], [-2.112, 10.346, 7.458], [-2.039, 4.171, 8.731], [-6.35, 4.164, 8.788], [1.97, 4.21, 8.905], [2.258, 8.335, 8.868], [-2.071, 8.354, 9.118], [-4.168, 4.172, 10.084], [-0.107, 4.106, 10.476], [0.437, 8.113, 10.563], [-4.551, 8.606, 10.614], [-8.253, 4.2, 10.559], [-2.036, 8.421, 11.618], [-5.386, 5.903, 11.906], [-1.69, 11.065, 12.066], [-2.19, 5.642, 12.1], [-2.569, 2.339, 12.106], [-3.998, 4.164, 12.844], [-3.583, 10.061, 12.952], [-0.392, 6.782, 12.992], [-0.92, 3.76, 13.049], [-3.694, 7.205, 13.037], [-7.063, 4.622, 13.076], [2.743, 8.858, 13.075], [-0.255, 9.528, 13.112], [2.212, 6.386, 13.381], [1.62, 3.187, 13.506], [-5.273, 5.78, 14.548], [-4.995, 8.741, 14.525], [-1.999, 8.362, 14.531], [-5.763, 2.902, 14.557], [-2.303, 5.442, 14.559], [0.572, 5.033, 14.569], [-2.762, 2.487, 14.576], [0.967, 7.977, 14.688], [0.048, 1.978, 14.712], [-4.458, 11.659, 14.725], [-3.625, 7.063, 15.999], [-4.028, 4.154, 16.001], [-0.726, 6.698, 16.063], [-3.235, 9.991, 16.057], [-1.147, 3.744, 16.067], [-0.347, 9.645, 16.054], [-6.551, 7.455, 16.08], [-6.933, 4.551, 16.112], [2.179, 6.23, 16.118], [2.6, 9.172, 16.157], [-4.478, 11.647, 17.634], [-4.905, 8.738, 17.563], [-5.296, 5.816, 17.55], [-5.733, 2.914, 17.566], [0.931, 7.931, 17.624], [0.535, 4.998, 17.585], [0.121, 2.062, 17.627], [-1.991, 8.341, 17.546], [-2.37, 5.417, 17.531], [-2.808, 2.524, 17.576], [-1.56, 0.823, 19.137], [2.188, 6.234, 19.131], [-6.559, 7.492, 19.085], [-6.972, 4.561, 19.112], [-0.31, 9.608, 19.093], [-0.725, 6.679, 19.072], [-1.126, 3.756, 19.095], [-3.238, 9.99, 19.078], [-3.644, 7.081, 19.014], [-4.046, 4.165, 19.066], [-2.793, 2.51, 20.622], [0.937, 7.944, 20.627], [0.531, 4.997, 20.6], [0.12, 2.055, 20.624], [-5.724, 2.905, 20.597], [-1.982, 8.354, 20.553], [-2.383, 5.42, 20.551], [-4.486, 11.658, 20.63], [-4.902, 8.739, 20.565], [-5.302, 5.812, 20.561]]}}, {"contact_face": "(100)", "contact_strains_percent": [-1.0, -1.0], "area_angstrom2": 69.7, "formula": "In32P40V68", "electron_barrier_eV": 0.65, "hole_barrier_eV": 0.68, "interface_energy_J_per_m2": -0.36, "k_mesh": [4, 4, 1], "largest_force_eV_per_angstrom": 0.102, "relaxation_settled": true, "thickest_mixed_layer_angstrom": 0.6, "contact_atoms": 68, "contact_atoms_over_3.6_angstrom_from_the_semiconductors": 36, "structure_from_the_learned_potential": {"lattice_angstrom": [[8.349, 0.0, 0.0], [0.0, 8.349, 0.0], [1.277, 1.239, 38.496]], "species": ["V", "V", "V", "V", "V", "V", "V", "V", "V", "V", "V", "V", "V", "V", "V", "V", "P", "P", "V", "V", "V", "V", "V", "V", "P", "P", "P", "P", "In", "In", "In", "In", "P", "P", "P", "P", "In", "In", "In", "In", "P", "P", "P", "P", "In", "In", "In", "In", "P", "P", "P", "P", "In", "In", "In", "In", "P", "P", "P", "P", "In", "In", "In", "In", "P", "P", "P", "P", "In", "In", "In", "In", "P", "P", "P", "P", "In", "In", "In", "In", "P", "P", "P", "P", "In", "In", "In", "In", "P", "P", "P", "P", "V", "V", "V", "V", "V", "V", "P", "P", "V", "V", "V", "V", "V", "V", "V", "V", "V", "V", "V", "V", "V", "V", "V", "V", "V", "V", "V", "V", "V", "V", "V", "V", "V", "V", "V", "V", "V", "V", "V", "V", "V", "V", "V", "V", "V", "V", "V", "V"], "cartesian_positions_angstrom": [[7.13, 4.189, -16.204], [7.094, 0.013, -16.206], [2.905, 0.013, -16.177], [0.86, 2.102, -16.181], [5.02, 2.11, -16.181], [0.86, 6.274, -16.176], [5.021, 6.266, -16.179], [2.983, 4.188, -16.158], [7.123, 2.11, -14.763], [7.123, 6.275, -14.756], [4.912, 0.021, -14.743], [0.962, 4.189, -14.717], [0.775, 0.018, -14.685], [2.922, 2.106, -14.668], [2.921, 6.277, -14.667], [5.084, 4.193, -14.63], [7.279, 4.19, -13.616], [6.941, 0.022, -13.617], [2.828, 0.021, -13.189], [2.988, 4.196, -13.153], [5.23, 6.34, -13.085], [5.238, 2.061, -13.08], [0.62, 2.195, -12.994], [0.619, 6.18, -12.99], [0.636, 8.362, -12.245], [3.003, 2.084, -12.199], [3.001, 6.308, -12.2], [5.079, 4.202, -12.141], [6.722, 6.193, -10.538], [6.705, 2.134, -10.547], [1.393, 2.176, -10.11], [1.402, 6.177, -10.11], [6.3, 8.34, -9.046], [6.39, 4.166, -8.896], [2.0, 8.352, -8.847], [2.092, 4.176, -8.696], [4.298, 4.176, -7.415], [4.203, 8.35, -7.505], [-0.019, 4.173, -7.259], [-0.086, 8.346, -7.371], [4.19, 6.283, -5.943], [4.191, 2.066, -5.944], [-0.011, 6.288, -5.863], [-0.011, 2.056, -5.864], [6.262, 2.087, -4.428], [6.262, 6.262, -4.428], [2.087, 2.087, -4.428], [2.087, 6.262, -4.428], [6.262, 4.174, -2.952], [6.262, 0.0, -2.952], [2.087, 4.174, -2.952], [2.087, 0.0, -2.952], [0.0, 8.349, -1.476], [0.0, 4.174, -1.476], [4.174, 8.349, -1.476], [4.174, 4.174, -1.476], [0.0, 2.087, 0.0], [0.0, 6.262, 0.0], [4.174, 2.087, 0.0], [4.174, 6.262, 0.0], [2.087, 6.262, 1.476], [2.087, 2.087, 1.476], [6.262, 6.262, 1.476], [6.262, 2.087, 1.476], [2.087, 0.0, 2.952], [2.087, 4.174, 2.952], [6.262, 0.0, 2.952], [6.262, 4.174, 2.952], [4.174, 4.174, 4.428], [4.174, 8.349, 4.428], [0.0, 4.174, 4.428], [0.0, 0.0, 4.428], [4.143, 6.273, 5.863], [4.154, 2.071, 5.944], [0.03, 6.273, 5.862], [0.022, 2.071, 5.943], [6.262, 1.965, 7.414], [6.261, 6.284, 7.257], [2.086, 2.058, 7.506], [2.085, 6.35, 7.374], [6.257, 4.173, 8.69], [2.085, 4.26, 8.846], [6.26, 8.223, 8.896], [2.086, 8.313, 9.049], [8.256, 4.851, 10.109], [4.258, 4.866, 10.11], [8.289, 7.874, 10.542], [4.233, 7.9, 10.55], [6.306, 1.172, 12.148], [0.068, 3.258, 12.197], [4.188, 3.264, 12.2], [2.113, 5.64, 12.248], [8.278, 5.645, 12.984], [4.3, 5.653, 12.988], [4.162, 1.031, 13.086], [0.101, 1.037, 13.093], [6.301, 3.273, 13.143], [2.125, 3.441, 13.187], [2.128, 7.688, 13.615], [6.295, 7.34, 13.623], [6.301, 1.185, 14.636], [0.034, 3.347, 14.666], [4.215, 3.35, 14.666], [2.124, 5.498, 14.684], [6.296, 5.302, 14.716], [2.127, 1.363, 14.748], [0.034, 7.49, 14.754], [4.215, 7.492, 14.762], [6.301, 3.287, 16.162], [0.038, 5.409, 16.177], [0.03, 1.247, 16.18], [4.224, 1.249, 16.184], [4.213, 5.41, 16.179], [2.126, 3.365, 16.181], [6.302, 7.486, 16.206], [2.126, 7.526, 16.207], [4.217, 7.498, 17.726], [2.13, 5.418, 17.718], [4.218, 3.331, 17.72], [2.13, 1.256, 17.729], [0.041, 7.498, 17.726], [6.302, 5.398, 17.719], [0.04, 3.331, 17.722], [6.302, 1.239, 17.717], [4.217, 1.248, 19.25], [2.136, 7.505, 19.252], [4.222, 5.412, 19.258], [2.136, 3.333, 19.243], [0.041, 1.247, 19.242], [6.3, 7.501, 19.255], [0.044, 5.412, 19.249], [6.3, 3.329, 19.245], [4.217, 3.334, 20.779], [2.129, 1.247, 20.78], [4.217, 7.508, 20.778], [2.149, 5.42, 20.776], [0.047, 3.334, 20.772], [6.29, 1.248, 20.77], [0.047, 7.508, 20.772], [6.307, 5.42, 20.784]]}, "structure_relaxed_in_r2scan": {"lattice_angstrom": [[8.349, 0.0, 0.0], [0.0, 8.349, 0.0], [1.273, 1.227, 38.46]], "species": ["V", "V", "V", "V", "V", "V", "V", "V", "V", "V", "V", "V", "V", "V", "V", "V", "P", "P", "V", "V", "V", "V", "V", "V", "P", "P", "P", "P", "In", "In", "In", "In", "P", "P", "P", "P", "In", "In", "In", "In", "P", "P", "P", "P", "In", "In", "In", "In", "P", "P", "P", "P", "In", "In", "In", "In", "P", "P", "P", "P", "In", "In", "In", "In", "P", "P", "P", "P", "In", "In", "In", "In", "P", "P", "P", "P", "In", "In", "In", "In", "P", "P", "P", "P", "In", "In", "In", "In", "P", "P", "P", "P", "V", "V", "V", "V", "V", "V", "P", "P", "V", "V", "V", "V", "V", "V", "V", "V", "V", "V", "V", "V", "V", "V", "V", "V", "V", "V", "V", "V", "V", "V", "V", "V", "V", "V", "V", "V", "V", "V", "V", "V", "V", "V", "V", "V", "V", "V", "V", "V"], "cartesian_positions_angstrom": [[7.122, 4.183, -16.232], [7.115, 0.013, -16.234], [2.917, 0.011, -16.215], [0.872, 2.095, -16.221], [5.012, 2.105, -16.204], [0.872, 6.275, -16.23], [5.011, 6.265, -16.22], [2.962, 4.184, -16.189], [7.122, 2.098, -14.792], [7.122, 6.274, -14.798], [4.915, 0.014, -14.789], [0.975, 4.186, -14.77], [0.822, 0.013, -14.695], [2.912, 2.093, -14.679], [2.912, 6.284, -14.678], [5.062, 4.19, -14.647], [7.282, 4.187, -13.658], [6.953, 0.008, -13.62], [2.876, 0.014, -13.193], [2.976, 4.189, -13.167], [5.297, 6.321, -13.117], [5.297, 2.057, -13.108], [0.537, 2.173, -13.025], [0.527, 6.201, -13.023], [0.714, 8.36, -12.234], [3.017, 2.082, -12.194], [3.019, 6.295, -12.194], [5.07, 4.19, -12.149], [6.708, 6.183, -10.518], [6.697, 2.156, -10.52], [1.392, 2.195, -10.124], [1.399, 6.158, -10.126], [6.299, 8.344, -9.049], [6.373, 4.17, -8.879], [1.999, 8.35, -8.887], [2.084, 4.176, -8.7], [4.286, 4.174, -7.388], [4.198, 8.348, -7.517], [-0.018, 4.173, -7.256], [-0.072, 8.347, -7.384], [4.187, 6.29, -5.944], [4.187, 2.057, -5.945], [-0.011, 6.292, -5.868], [-0.011, 2.055, -5.868], [6.262, 2.087, -4.428], [6.262, 6.262, -4.428], [2.087, 2.087, -4.428], [2.087, 6.262, -4.428], [6.262, 4.174, -2.952], [6.262, 0.0, -2.952], [2.087, 4.174, -2.952], [2.087, 0.0, -2.952], [0.0, 8.349, -1.476], [0.0, 4.174, -1.476], [4.174, 8.349, -1.476], [4.174, 4.174, -1.476], [0.0, 2.087, 0.0], [0.0, 6.262, 0.0], [4.174, 2.087, 0.0], [4.174, 6.262, 0.0], [2.087, 6.262, 1.476], [2.087, 2.087, 1.476], [6.262, 6.262, 1.476], [6.262, 2.087, 1.476], [2.087, 0.0, 2.952], [2.087, 4.174, 2.952], [6.262, 0.0, 2.952], [6.262, 4.174, 2.952], [4.174, 4.174, 4.428], [4.174, 8.349, 4.428], [0.0, 4.174, 4.428], [0.0, 0.0, 4.428], [4.144, 6.273, 5.87], [4.148, 2.075, 5.947], [0.032, 6.273, 5.869], [0.031, 2.075, 5.946], [6.265, 1.978, 7.392], [6.264, 6.283, 7.258], [2.089, 2.066, 7.519], [2.088, 6.337, 7.387], [6.269, 4.181, 8.704], [2.095, 4.265, 8.891], [6.259, 8.241, 8.883], [2.085, 8.316, 9.054], [8.251, 4.867, 10.13], [4.289, 4.876, 10.128], [8.272, 7.902, 10.521], [4.246, 7.922, 10.529], [6.307, 1.196, 12.158], [0.057, 3.256, 12.201], [4.192, 3.254, 12.2], [2.117, 5.552, 12.237], [8.31, 5.746, 13.029], [4.276, 5.742, 13.027], [4.171, 0.97, 13.113], [0.089, 0.982, 13.125], [6.299, 3.296, 13.171], [2.124, 3.396, 13.199], [2.124, 7.671, 13.628], [6.296, 7.335, 13.662], [6.3, 1.21, 14.655], [0.042, 3.361, 14.684], [4.202, 3.36, 14.684], [2.121, 5.452, 14.696], [6.295, 5.295, 14.779], [2.124, 1.359, 14.794], [0.035, 7.503, 14.8], [4.212, 7.496, 14.798], [6.302, 3.312, 16.194], [0.04, 5.399, 16.233], [0.03, 1.26, 16.225], [4.221, 1.26, 16.214], [4.209, 5.399, 16.22], [2.127, 3.354, 16.22], [6.298, 7.498, 16.236], [2.127, 7.506, 16.239], [4.224, 7.495, 17.727], [2.133, 5.396, 17.725], [4.223, 3.334, 17.707], [2.132, 1.259, 17.712], [0.04, 7.494, 17.737], [6.304, 5.389, 17.714], [0.042, 3.332, 17.713], [6.3, 1.255, 17.712], [4.218, 1.246, 19.225], [2.146, 7.502, 19.232], [4.228, 5.396, 19.25], [2.144, 3.322, 19.221], [0.038, 1.248, 19.21], [6.294, 7.491, 19.244], [0.05, 5.394, 19.23], [6.296, 3.316, 19.224], [4.211, 3.323, 20.754], [2.147, 1.239, 20.734], [4.214, 7.493, 20.747], [2.155, 5.409, 20.753], [0.043, 3.325, 20.733], [6.282, 1.237, 20.741], [0.047, 7.491, 20.722], [6.289, 5.408, 20.748]]}}, {"contact_face": "(110)", "contact_strains_percent": [-1.0, -6.7], "area_angstrom2": 69.7, "formula": "In32P38V68", "electron_barrier_eV": 0.42, "hole_barrier_eV": 0.92, "interface_energy_J_per_m2": -0.64, "k_mesh": [4, 4, 1], "largest_force_eV_per_angstrom": 0.046, "relaxation_settled": true, "thickest_mixed_layer_angstrom": 2.5, "contact_atoms": 68, "contact_atoms_over_3.6_angstrom_from_the_semiconductors": 25, "structure_from_the_learned_potential": {"lattice_angstrom": [[8.349, 0.0, 0.0], [0.0, 8.349, 0.0], [2.077, 0.137, 37.144]], "species": ["V", "V", "V", "V", "V", "V", "V", "V", "V", "V", "V", "V", "P", "P", "P", "V", "V", "V", "V", "V", "V", "V", "V", "V", "P", "P", "V", "V", "In", "In", "In", "In", "P", "P", "P", "P", "In", "In", "In", "In", "P", "P", "P", "P", "In", "In", "In", "In", "P", "P", "P", "P", "In", "In", "In", "In", "P", "P", "P", "P", "In", "In", "In", "In", "P", "P", "P", "P", "In", "In", "In", "In", "P", "P", "P", "P", "In", "In", "In", "In", "P", "P", "P", "P", "In", "In", "In", "In", "P", "V", "V", "V", "V", "V", "V", "V", "V", "V", "P", "P", "P", "P", "V", "V", "V", "V", "V", "V", "V", "V", "V", "V", "V", "V", "V", "V", "V", "V", "V", "V", "V", "V", "V", "V", "V", "V", "V", "V", "V", "V", "V", "V", "V", "V", "V", "V", "V", "V"], "cartesian_positions_angstrom": [[2.083, 3.517, -15.549], [2.109, 6.154, -15.515], [6.28, 3.388, -15.386], [8.307, 4.864, -15.401], [4.231, 4.825, -15.399], [6.249, 6.307, -15.344], [2.079, 0.667, -15.354], [8.374, 2.048, -15.31], [4.143, 2.059, -15.289], [4.149, 7.631, -15.268], [6.254, 0.655, -15.212], [8.364, 7.625, -15.225], [2.048, 7.399, -13.58], [2.046, 2.303, -13.578], [6.28, 4.832, -13.451], [2.12, 4.862, -13.31], [8.379, 3.573, -13.195], [6.29, 2.184, -13.17], [4.152, 6.087, -13.144], [4.19, 3.365, -13.042], [6.234, 7.595, -13.028], [8.344, 6.212, -12.955], [3.737, 0.687, -12.927], [0.255, 0.669, -12.91], [4.538, 7.454, -11.312], [7.908, 2.254, -11.3], [2.247, 7.3, -11.256], [5.919, 1.006, -11.081], [1.071, 4.794, -10.781], [5.333, 3.713, -10.65], [2.506, 1.703, -10.53], [7.324, 6.927, -10.435], [2.118, 7.926, -8.968], [2.07, 3.656, -8.799], [6.356, 0.437, -8.826], [6.29, 4.929, -8.734], [4.172, 4.266, -7.369], [4.21, 8.323, -7.471], [-0.064, 4.044, -7.384], [0.089, 8.323, -7.397], [4.155, 6.314, -5.875], [4.182, 2.097, -5.96], [0.018, 6.205, -5.932], [0.002, 2.022, -5.866], [6.262, 2.087, -4.428], [6.262, 6.262, -4.428], [2.087, 2.087, -4.428], [2.087, 6.262, -4.428], [6.262, 4.174, -2.952], [6.262, 0.0, -2.952], [2.087, 4.174, -2.952], [2.087, 0.0, -2.952], [0.0, 8.349, -1.476], [0.0, 4.174, -1.476], [4.174, 8.349, -1.476], [4.174, 4.174, -1.476], [0.0, 2.087, 0.0], [0.0, 6.262, 0.0], [4.174, 2.087, 0.0], [4.174, 6.262, 0.0], [2.087, 6.262, 1.476], [2.087, 2.087, 1.476], [6.262, 6.262, 1.476], [6.262, 2.087, 1.476], [2.087, 0.0, 2.952], [2.087, 4.174, 2.952], [6.262, 0.0, 2.952], [6.262, 4.174, 2.952], [4.174, 4.174, 4.428], [4.174, 8.349, 4.428], [0.0, 4.174, 4.428], [0.0, 0.0, 4.428], [4.16, 6.252, 5.86], [4.195, 2.097, 5.935], [0.021, 6.252, 5.891], [-0.016, 2.098, 5.94], [6.267, 2.175, 7.49], [6.247, 6.302, 7.295], [2.09, 2.007, 7.395], [2.115, 6.264, 7.363], [6.164, 8.345, 8.795], [2.045, 8.272, 8.906], [6.263, 4.347, 8.901], [2.178, 4.118, 8.938], [8.182, 7.938, 10.305], [0.038, 4.931, 10.329], [4.166, 8.063, 10.394], [4.217, 4.974, 10.392], [0.028, 2.205, 10.892], [2.204, 2.918, 11.099], [8.328, 6.409, 12.781], [4.163, 6.413, 12.8], [8.154, 3.569, 12.824], [2.076, 4.912, 12.835], [0.193, 0.843, 12.838], [4.298, 3.57, 12.867], [3.947, 0.861, 12.917], [6.239, 7.794, 12.917], [6.251, 5.206, 13.156], [6.177, 1.952, 13.19], [2.067, 7.557, 13.206], [2.106, 2.409, 13.346], [8.274, 4.993, 15.051], [0.037, 7.75, 15.068], [4.216, 4.995, 15.057], [-0.01, 2.196, 15.058], [6.252, 3.574, 15.055], [4.107, 7.75, 15.08], [4.154, 2.197, 15.077], [2.069, 0.801, 15.132], [6.252, 6.457, 15.146], [2.068, 6.281, 15.163], [6.254, 0.736, 15.182], [2.066, 3.693, 15.22], [2.068, 2.193, 17.336], [6.254, 2.184, 17.315], [4.182, 3.578, 17.281], [2.06, 4.983, 17.36], [-0.034, 3.578, 17.294], [6.262, 4.984, 17.295], [4.166, 6.376, 17.313], [2.067, 7.759, 17.355], [-0.017, 6.375, 17.334], [6.255, 7.767, 17.373], [4.149, 0.802, 17.327], [0.0, 0.803, 17.33], [2.052, 3.569, 19.532], [6.277, 3.576, 19.532], [4.172, 4.978, 19.467], [2.052, 6.378, 19.572], [-0.014, 4.977, 19.553], [6.276, 6.385, 19.552], [4.16, 7.765, 19.57], [2.076, 0.799, 19.623], [-0.012, 7.784, 19.619], [6.244, 0.807, 19.625], [4.161, 2.186, 19.542], [-0.013, 2.166, 19.583]]}, "structure_relaxed_in_r2scan": {"lattice_angstrom": [[8.349, 0.0, 0.0], [0.0, 8.349, 0.0], [2.086, 0.124, 37.118]], "species": ["V", "V", "V", "V", "V", "V", "V", "V", "V", "V", "V", "V", "P", "P", "P", "V", "V", "V", "V", "V", "V", "V", "V", "V", "P", "P", "V", "V", "In", "In", "In", "In", "P", "P", "P", "P", "In", "In", "In", "In", "P", "P", "P", "P", "In", "In", "In", "In", "P", "P", "P", "P", "In", "In", "In", "In", "P", "P", "P", "P", "In", "In", "In", "In", "P", "P", "P", "P", "In", "In", "In", "In", "P", "P", "P", "P", "In", "In", "In", "In", "P", "P", "P", "P", "In", "In", "In", "In", "P", "V", "V", "V", "V", "V", "V", "V", "V", "V", "P", "P", "P", "P", "V", "V", "V", "V", "V", "V", "V", "V", "V", "V", "V", "V", "V", "V", "V", "V", "V", "V", "V", "V", "V", "V", "V", "V", "V", "V", "V", "V", "V", "V", "V", "V", "V", "V", "V", "V"], "cartesian_positions_angstrom": [[2.072, 3.516, -15.525], [2.106, 6.137, -15.498], [6.258, 3.389, -15.366], [8.308, 4.853, -15.385], [4.223, 4.846, -15.404], [6.253, 6.333, -15.322], [2.076, 0.673, -15.342], [8.357, 2.04, -15.291], [4.128, 2.059, -15.273], [4.128, 7.65, -15.266], [6.235, 0.65, -15.197], [8.379, 7.623, -15.241], [2.062, 7.39, -13.586], [2.041, 2.294, -13.539], [6.277, 4.843, -13.416], [2.104, 4.86, -13.297], [8.367, 3.581, -13.187], [6.25, 2.188, -13.128], [4.136, 6.085, -13.127], [4.157, 3.403, -13.056], [6.206, 7.588, -13.016], [8.35, 6.211, -12.965], [3.726, 0.687, -12.899], [0.331, 0.656, -12.878], [4.513, 7.441, -11.282], [7.89, 2.223, -11.292], [2.195, 7.256, -11.26], [5.803, 1.043, -11.063], [1.033, 4.718, -10.787], [5.393, 3.861, -10.751], [2.431, 1.605, -10.495], [7.423, 7.093, -10.464], [2.094, 7.808, -8.931], [2.116, 3.608, -8.829], [6.338, 0.56, -8.808], [6.348, 5.029, -8.793], [4.233, 4.255, -7.408], [4.226, 8.294, -7.466], [-0.028, 4.065, -7.418], [0.064, 8.341, -7.371], [4.16, 6.289, -5.88], [4.183, 2.088, -5.968], [0.012, 6.211, -5.931], [0.001, 2.052, -5.87], [6.262, 2.087, -4.428], [6.262, 6.262, -4.428], [2.087, 2.087, -4.428], [2.087, 6.262, -4.428], [6.262, 4.174, -2.952], [6.262, 0.0, -2.952], [2.087, 4.174, -2.952], [2.087, 0.0, -2.952], [0.0, 8.349, -1.476], [0.0, 4.174, -1.476], [4.174, 8.349, -1.476], [4.174, 4.174, -1.476], [0.0, 2.087, 0.0], [0.0, 6.262, 0.0], [4.174, 2.087, 0.0], [4.174, 6.262, 0.0], [2.087, 6.262, 1.476], [2.087, 2.087, 1.476], [6.262, 6.262, 1.476], [6.262, 2.087, 1.476], [2.087, 0.0, 2.952], [2.087, 4.174, 2.952], [6.262, 0.0, 2.952], [6.262, 4.174, 2.952], [4.174, 4.174, 4.428], [4.174, 8.349, 4.428], [0.0, 4.174, 4.428], [0.0, 0.0, 4.428], [4.148, 6.254, 5.871], [4.193, 2.096, 5.935], [0.022, 6.255, 5.893], [-0.013, 2.099, 5.941], [6.266, 2.182, 7.481], [6.243, 6.309, 7.299], [2.09, 2.003, 7.411], [2.107, 6.277, 7.392], [6.155, 8.358, 8.793], [2.033, 8.283, 8.946], [6.299, 4.344, 8.897], [2.21, 4.124, 8.948], [8.157, 7.945, 10.326], [0.05, 4.91, 10.341], [4.175, 8.007, 10.408], [4.278, 4.947, 10.403], [-0.008, 2.213, 10.946], [2.193, 2.904, 11.114], [8.327, 6.422, 12.762], [4.172, 6.412, 12.792], [8.181, 3.597, 12.857], [2.077, 4.953, 12.819], [0.21, 0.819, 12.875], [4.29, 3.557, 12.882], [3.933, 0.887, 12.914], [6.225, 7.791, 12.894], [6.251, 5.173, 13.11], [6.192, 1.925, 13.17], [2.083, 7.576, 13.132], [2.101, 2.436, 13.373], [8.274, 4.99, 15.036], [0.033, 7.749, 15.063], [4.226, 4.996, 15.047], [0.006, 2.193, 15.087], [6.257, 3.564, 15.083], [4.123, 7.748, 15.085], [4.146, 2.196, 15.096], [2.074, 0.784, 15.146], [6.261, 6.475, 15.108], [2.079, 6.281, 15.124], [6.262, 0.74, 15.189], [2.065, 3.732, 15.228], [2.064, 2.187, 17.361], [6.265, 2.198, 17.327], [4.183, 3.577, 17.282], [2.057, 4.973, 17.33], [-0.029, 3.571, 17.3], [6.276, 4.981, 17.279], [4.172, 6.364, 17.297], [2.065, 7.738, 17.343], [-0.02, 6.369, 17.3], [6.272, 7.772, 17.343], [4.164, 0.808, 17.338], [-0.003, 0.804, 17.355], [2.053, 3.553, 19.535], [6.281, 3.571, 19.53], [4.179, 4.964, 19.463], [2.06, 6.373, 19.545], [-0.022, 4.974, 19.527], [6.28, 6.396, 19.518], [4.169, 7.753, 19.544], [2.068, 0.777, 19.604], [-0.008, 7.782, 19.614], [6.253, 0.812, 19.61], [4.161, 2.182, 19.53], [-0.019, 2.162, 19.605]]}}], "notes_on_the_results": {"notes": ["in cells 1, 2, 3 and 4 the two interfaces together are rich in the semiconductor's anions, as the search could choose among a face's endings and add atoms; a real contact with fewer to draw on could have another barrier", "in 3 of its 4 cells the two crystals have mixed, so the interface isn't abrupt: the barrier there is that of the mixed layer found, and not of the contact's own crystal and face, and the interface energy includes the heat of that reaction, as far as this thin cell and short search let it go", "the search could add or remove atoms at the chemical potentials given, as if from a reservoir, and the interface energy includes what that gained; had the two crystals been their only source, with pure elements left over, the same cells would give −0.23 J/m², or less if those elements reacted in turn"]}, "run_times": ["structure search with the learned potential PET-MAD, 6 runs (106 to 176 atoms): 468 to 1,588 s each on 16 vCPUs (AMD EPYC, Intel Xeon).", "r²SCAN relaxation in our DFT code, 4 runs (106 to 176 atoms): 125 to 374 s each on 16 vCPUs (AMD EPYC, Intel Xeon).", "r²SCAN single point in our DFT code (106 atoms): 452 s on 16 vCPUs (AMD EPYC).", "r²SCAN single point in our DFT code (176 atoms): 225 s on 60 vCPUs (AMD EPYC).", "r²SCAN single point in our DFT code, 2 runs (138 to 140 atoms): 184 to 692 s each on 16 vCPUs (AMD EPYC)."]}